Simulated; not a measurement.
{"formula": "Mg14NiSn", "space_group": "Amm2", "property": "Bader charges", "method": {"name": "r²SCAN, with Bader's analysis of the density", "program": "our DFT code", "known_error": "In our tests on over 100 crystals, our DFT code's and VASP's mean charges of an element differed by 0.01 e in the median, and by about 0.3 e at most, in perchlorates, where our DFT code's match a calculation with all the electrons."}, "notes": ["A Bader charge is not an oxidation state: in a salt it's usually smaller, and in an alloy it also counts how the atoms share the space.", "Our own script averages the atoms' charges, and gives any maximum of the density on a bond between two like atoms of a non-metal or metalloid to those atoms.", "Electrons between the atoms, as in an electride, count as an atom's unless the density has a maximum there.", "The values leave out spin–orbit coupling."], "caution": "Some of these results are doubtful; see the notes after them.", "values": {"mean_charges_e": {"Mg": null, "Ni": -3.74, "Sn": -2.75}, "mean_basin_volumes_Å3": {"Mg": 13.7, "Ni": 49.3, "Sn": 48.5}, "electrons_outside_the_atoms_per_formula_unit": null}, "structure": {"cell": {"a": 10, "b": 6.315, "c": 10.775}, "sites": [["Mg", "2a", 0, 0, 0], ["Mg", "2a", 0, 0, 0.4986], ["Mg", "4c", 0.2463, 0, 0.6696], ["Mg", "4c", 0.2582, 0, 0.1653], ["Mg", "4d", 0, 0.2476, 0.2525], ["Mg", "4e", 0.5, 0.2516, 0.7408], ["Mg", "8f", 0.2668, 0.2389, 0.9215], ["Ni", "2b", 0.5, 0, 0.013], ["Sn", "2b", 0.5, 0, 0.5014]], "relaxed_in": "r²SCAN", "starting_structure": "a calculated one from the Alexandria database"}, "ground_state": {"method": "r²SCAN", "program": "our DFT code", "energy_above_hull_meV_per_atom": 83, "magnetic_order": "none"}, "notes_on_the_results": {"notes": ["The density has maxima away from the nuclei, whose 5.25 electrons per formula unit belong to no atom.", "Some are so faint that a small change of the density could remove them. Mg has +0.84 e with them and about +0.46 without, so its charge is not settled.", "The basins leave out 15% of the cell, where the density is under 0.001 electrons per bohr³ or belongs to no atom.", "The remaining notes are on the crystal's structure and ground state.", "Another structure of this formula, one from the Materials Project in space group P-6m2, lies 6 meV per atom below the crystal."]}, "run_times": {"this_property": ["Our DFT code, r²SCAN single point with Bader charges (16 atoms, 640 k-points): 56 s on 16 vCPUs (Intel Xeon)."]}}